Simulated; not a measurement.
{"formula": "PtSe2Br6", "space_group": "P-1", "property": "spin–orbit splittings at the band edges", "method": {"name": "r²SCAN with spin–orbit coupling", "program": "dft", "known_error": "In our tests on 11 semiconductors with no atom heavier than tellurium, r²SCAN's split-off energies were typically 5% under the measured ones (in Carrier and Wei, arXiv:cond-mat/0403409), while its gaps are usually too narrow, and its spin splittings have had only one test against measurement (Sakano et al., arXiv:1205.3005)."}, "notes": ["The bands, and so the gap, were made self-consistent with spin–orbit coupling, with no atom moved.", "The crystal has an inversion, which with time reversal keeps every level twofold, so no band's spins are split.", "Coordinates of k are in the reciprocal axes of the conventional cell.", "The remaining notes are on the crystal's structure and ground state.", "With spin–orbit coupling a gap in r²SCAN+rVV10 is usually too narrow, so it needn't be nearer the real one than the gap without."], "caution": "The crystal's structure or ground state is in some doubt; see the notes after the results.", "values": {"r²SCAN_gap_without_the_coupling_eV": 1.64, "r²SCAN_gap_with_the_coupling_eV": 1.49, "valence_top_at": "zone-boundary point k = (0, 0.5, −0.5)", "conduction_bottom_at": "zone-boundary point k = (0, 0.5, −0.5)", "valence_spin_splitting_meV": 0, "valence_spin_splitting_coefficient_α_eV_Å": 0, "conduction_spin_splitting_meV": 0, "conduction_spin_splitting_coefficient_α_eV_Å": 0}, "structure": {"cell": {"a": 5.175, "b": 6.404, "c": 8.653, "alpha": 103.49, "beta": 96.69, "gamma": 100.3}, "sites": [["Pt", "1a", 0, 0, 0], ["Se", "2i", 0.3129, 0.2717, 0.2072], ["Br", "2i", 0.0621, 0.548, 0.2287], ["Br", "2i", 0.283, 0.1891, 0.4548], ["Br", "2i", 0.3244, 0.1037, 0.8321]], "relaxed_in": "r²SCAN+rVV10", "starting_structure": "a calculated one, made by putting other elements into a structure from the Materials Project or the Crystallography Open Database and relaxing it with the learned potential PET-OMat"}, "ground_state": {"method": "r²SCAN+rVV10", "program": "dft", "energy_above_hull_meV_per_atom": 60, "magnetic_order": "none"}, "notes_on_the_results": {"notes": ["Without the coupling, neither edge is a threefold level that lies clear of the other bands, so no split-off energy is given.", "The remaining notes are on the crystal's structure and ground state.", "The crystal's relaxation moved far from the starting structure.", "In our tests on crystals of molecules, so narrow a gap in r²SCAN+rVV10 was typically 25 to 40% narrower than HSE06's."]}, "run_times": {"this_property": ["r²SCAN single point (9 atoms, 45 k-points): 14 s on 4 vCPUs (Intel Xeon).", "r²SCAN single point (9 atoms, 140 k-points): 8 s on 16 vCPUs (Intel Xeon).", "r²SCAN single point with band energies (9 atoms, 45 k-points, bands at 140 k-points): 9 s on 16 vCPUs (Intel Xeon).", "r²SCAN single point with band energies (9 atoms, 45 k-points, bands at 37 k-points): 18 s on 4 vCPUs (Intel Xeon).", "r²SCAN+SOC single point with band energies (9 atoms, 45 k-points, with a search for the band edges over many further k-points): 40 s on 16 vCPUs (Intel Xeon).", "Together these used 17 vCPU-minutes."]}}